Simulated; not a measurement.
{"formula": "Zr4Ir", "space_group": "I4/m", "property": "optical response and colour of a metal", "method": {"name": "r²SCAN", "program": "dft", "known_error": "In our tests on 21 metals, its reflectance near 633 nm missed the measured one by 4 percentage points in the median, but by 19 to 28 in copper, TiN and AuAl₂, and in an earlier test by 38 in VN."}, "notes": ["The spectrum is that of independent particles, without local fields or spin–orbit coupling. The free electrons' damping isn't calculated, but taken as 0.1 eV. The transitions between bands are smeared by 0.1 eV, and their lifetimes, which would smooth peaks and dips, are left out.", "A reflectance is a flat surface's at normal incidence, and the colour is that of its mirror reflection in daylight. They and ε are means over polarisations. The film is free-standing and has that mean ε, and the sunlight is AM1.5G. The sphere is far smaller than the wavelength, and a value for a range is a mean over photon energy.", "The lowest plasmon is taken as the first energy at which ε₁ rises through zero with an ε₂ under 2, or under 5 if that zero is sharp. The strongest peak of energy loss can lie far higher. Over 8 eV ε₁ often grazes zero, so the plasmon can be many eV wide, and another zero could have counted. Its energy hasn't been tested against measurement."], "structure": {"cell": {"a": 7.829, "c": 3.398}, "sites": [["Zr", "8h", 0.2216, 0.4139, 0], ["Ir", "2a", 0, 0, 0]], "relaxed_in": "r²SCAN", "starting_structure": "a calculated one from the Alexandria database"}, "values": {"unscreened_plasma_energy_of_free_electrons_eV": 4.26, "least_unscreened_plasma_energy_over_polarisations_eV": 3.75, "polarisation_of_plasmon_and_onset": "along c", "lowest_plasmon_eV": 17.09, "interband_onset_eV": null, "reflectance_percent": {"450 nm": 54, "550 nm": 58, "633 nm": 60, "650 nm": 61}, "permittivity_at_633_nm": {"ε1": -4.5, "ε2": 23}, "interband_ε2": {"0.5 eV": 65, "0.75 eV": 56, "1 eV": 46, "1.25 eV": 33, "1.5 eV": 29, "2 eV": 22, "3 eV": 14, "5 eV": 11}, "plasmonic_quality_−ε1/ε2_at_633_nm": 0.19, "colour_CIELAB": {"L*": 81, "a*": 0, "b*": 3, "C*": 3}, "sunlight_absorbed_by_an_opaque_piece_percent": 37, "daylight_through_a_10_nm_film_percent": 20, "width_of_hyperbolic_range_eV": 0.0, "absorption_of_a_small_sphere_in_water_um2_per_um3": {"400 to 700 nm": 14, "700 to 1350 nm": 4.2}, "mean_interband_ε2_from_800_to_2500_nm": 45}, "ground_state": {"method": "r²SCAN", "program": "dft", "energy_above_hull_meV_per_atom": 59, "magnetic_order": "none"}, "notes_on_the_results": {"notes": ["The free electrons' plasma energy is 4.26 eV (3.8 across c and 5.1 along c). The plasmon is given for light polarised along c, where the crystal conducts best. That polarisation's ε₁ first rises through zero at 3.62 eV, but with an ε₂ of 11 that is too damped to count as a plasmon. The lowest zero that is sharp, or has little loss, is the plasmon at 17.09 eV.", "For light polarised along c, the ε₂ of the transitions between bands is already over 1 at 0.3 eV, the lowest energy that is looked at, so no onset is given. A clear window, in which it stays under 1 just above the plasmon, is looked for only where the plasmon lies under 5 eV.", "At 633 nm, depending on the polarisation, it reflects 58% across c and 65% along c, a contrast of 7 points.", "The absorption of a small sphere of it in water has no strong, clear peak between 0.5 and 5 eV, but rises to 49 μm² per μm³ by 5 eV. The sphere's plasmon needs ε₁ near −3.5 and a small ε₂.", "From 3.63 eV to 4.15 eV, ε₁ is negative for one polarisation and positive for another. But to count as hyperbolic it has to be larger in size than ε₂ in both, and no such range is 0.05 eV wide. Within that stretch it comes nearest at 3.75 eV, where ε is −1.0 + 13i across c and 0.91 + 11i along c."]}, "run_times": {"this_property": ["r²SCAN single point with independent-particle optics (5 atoms, 648 k-points, 90 bands, k·p interpolation between the k-points): 48 s on 4 vCPUs (AMD EPYC)."]}}